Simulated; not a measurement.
{"formula": "ScMgRh2", "space_group": "P4/mmm", "property": "relaxed structure and formation energy", "method": {"name": "r²SCAN", "program": "dft", "known_error": "On alloys and other crystals with few anions or none in our tests, it missed measured formation enthalpies by 0.05 eV per atom and volumes by 1.5% on average. Its competing phases and elements may have used any of our builds. Put on one zero, their energies agreed within 0.13 meV per atom in nine of ten, but about one magnetic run in fifty ended in another state."}, "notes": ["A learned potential took the relaxation's first steps, and DFT finished it. No distortion of lower symmetry was looked for, except any that an order of spins or orbitals brings, so the crystal may be unstable against one.", "The hull is built from a list of measured and predicted phases of these elements, in the same method. Most of those were relaxed by a learned potential and then loosely by DFT, which in a few left the potential's cell as it was.", "In our tests the cohesive energies of 22 transition metals missed by 0.4 eV per atom on average, and a compound carries its elements' errors in proportion.", "The states at the Fermi level are averaged over about 0.1 eV.", "The formation energy is relative to hcp Sc (ferromagnetic in r²SCAN, unlike the real metal; the moments lower that metal by about 40 meV per Sc atom), hcp Mg and fcc Rh."], "caution": "Some of these results are doubtful; see the notes after them.", "structure": {"cell": {"a": 3.163, "c": 6.239}, "sites": [["Sc", "1a", 0, 0, 0], ["Mg", "1b", 0, 0, 0.5], ["Rh", "2h", 0.5, 0.5, 0.2521]], "relaxed_in": "r²SCAN", "before_relaxation": {"source": "a calculated one from the Open Quantum Materials Database", "space_group": "P4/mmm", "cell": {"a": 3.178, "c": 6.275}, "sites": [["Sc", "1a", 0, 0, 0], ["Mg", "1b", 0, 0, 0.5], ["Rh", "2h", 0.5, 0.5, 0.2518]]}}, "values": {"formation_energy_eV_per_atom": -0.834, "energy_above_hull_meV_per_atom": 1, "cohesive_energy_eV_per_atom": 4.99, "band_gap_eV": 0.0, "states_at_fermi_level_per_eV_per_atom": 0.36, "unenhanced_sommerfeld_coefficient_mJ_per_K2_per_mol_of_atoms": 0.85, "density_g_per_cm3": 7.32, "volume_Å3_per_atom": 15.61, "magnetic_order": "none", "dimensions_of_bonding": 3, "is_polar": false, "nearest_neighbours_Å": {"Mg–Rh": 2.72, "Sc–Rh": 2.73}, "neighbours": {"Sc": "8 Rh at 2.73 Å, 2 Mg at 3.12 Å and 4 Sc at 3.16 Å", "Mg": "8 Rh at 2.72 Å, 2 Sc at 3.12 Å and 4 Mg at 3.16 Å", "Rh": "4 Mg at 2.72 Å, 4 Sc at 2.73 Å and 6 Rh (1 at 3.09, 1 at 3.15 and 4 at 3.16 Å)"}, "lowest_mixture_of_other_formulas": [{"formula": "ScMg2Rh3", "space_group": "P-3m1", "share_of_atoms": 0.5, "formation_energy_eV_per_atom": -0.731, "structure_is_from": "Alexandria"}, {"formula": "Sc2MgRh3", "space_group": "P-3m1", "share_of_atoms": 0.5, "formation_energy_eV_per_atom": -0.94, "structure_is_by_analogy": true}], "energy_above_that_mixture_meV_per_atom": 1}, "notes_on_the_results": {"notes": ["Another structure of this formula, one from the Materials Project in space group Fm-3m, lies 4 meV per atom below the crystal, which counts as a tie, and has nearly the same volume.", "No lower state came from starting with parallel spins."]}, "run_times": {"relaxation_and_ground_state": ["The learned potential PET-MAD, first guess at the structure, which DFT may not use (4 atoms): 12 s on 4 vCPUs (Intel Xeon).", "r²SCAN single point, 4 runs (4 atoms): from 5 s (486 k-points, light settings) to 7 s (486 k-points, spin-polarised, light settings) on 4 vCPUs (AMD EPYC), summing to 25 s.", "r²SCAN relaxation (4 atoms, 576 k-points, 5 steps): 11 s on 4 vCPUs (AMD EPYC).", "r²SCAN relaxation (4 atoms, 3,388 k-points, 5 steps): 8 s on 16 vCPUs (AMD EPYC).", "r²SCAN single point with band energies (4 atoms, 810 k-points, bands at 306 k-points): 8 s on 4 vCPUs (AMD EPYC).", "Together these used 5.9 vCPU-minutes."]}}